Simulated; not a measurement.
{"material": "VB on SiGe(110)", "family": "metallic compounds on silicon and germanium", "design": {"semiconductor": "SiGe", "face": "(110)", "contact": "VB"}, "name": "VB on SiGe(110)", "semiconductor": "SiGe", "semiconductor_face": "(110)", "contact": "VB", "contact_structure": "relaxed from COD 2107291", "contact_space_group": "Cmcm", "spin": "none, so any magnetic order is left out", "terminating_element": null, "segregated_element": null, "method": "Periodic cells of alternating semiconductor and contact, each with two interfaces and its own orientation of the contact, which takes the strain. The learned potential PET-MAD chose each cell's endings and arrangement. Our DFT code then relaxed all but the semiconductor's middle in r²SCAN (PAW, 480 eV). A barrier joins r²SCAN's Fermi level to the bulk's HSE06 band edges through the electrostatic potential in that middle, with spin–orbit coupling in the valence edge. It and the interface energy are means of the cell's two interfaces. The interface energy is against the bulk semiconductor and the strained contact, whose strain energy is the learned potential's, at the chemical potentials given, which are in the middle of any range that is left free, and against the pure element for any added atoms. That with no reservoir has each cell at the potentials that favour it least, of those that the two crystals allow. A relaxation has settled once its forces are under 0.12 eV/Å and the next step promises under 0.03 eV, or once they are under 0.35 eV/Å and two steps have gained under 0.03 eV.", "check_against_measurements": {"summary": "This method failed its comparison with measurements on such contacts. Against published barriers of 12 compound contacts on Si and Ge, half of them sputtered nitrides and most with one reading, it was 0.30 eV off (root mean square). The difference between two contacts was 0.36 eV off, which is worse than the 0.26 eV of predicting none, and had the right sign in only 7 of 18 pairs that differ by 0.2 eV or more. Three of the nitrides, including the worst miss, had an amorphous layer at the interface, which the calculation lacks, but it fails without them too. SiGe and interface energies are unchecked. So these values are this method's, and aren't known to be a real contact's.", "properties": {}}, "notes": ["every interface is clean and at 0 K; the search lets the outer 3 to 4 Å of each crystal mix, which for a reactive metal can take up most or all of the contact, as that may be only 11 Å thick", "the search is short and can miss the lowest arrangement, and the barriers have no image lowering or band bending", "the k-mesh is shifted to leave out the zone's centre, so states at a band's very edge aren't sampled; a negative barrier means that the Fermi level lies in the band, and its size is rough", "VASP supplied the band edges' small steps from the k-mesh to the true extrema, and the spin–orbit shift", "SiGe is an ordered crystal, which stands for the alloy with equal parts"], "electron_barrier_eV": 0.73, "hole_barrier_eV": 0.3, "hse06_band_gap_eV": 1.03, "interface_energy_J_per_m2": 1.81, "interface_energy_with_no_reservoir_J_per_m2": 1.82, "values_are": "means over the cells", "cells_without_a_result": 0, "barrier_standard_error_eV": 0.1, "barrier_standard_error_is": "from the 0.14 eV by which such a contact's cells usually scatter", "chemical_potentials_against_the_elements_eV": {"Si": 0.01, "Ge": 0.01, "V": -0.92, "B": -0.92}, "cells": [{"contact_face": "(010)", "contact_strains_percent": [2.7, -1.6], "area_angstrom2": 108.7, "formula": "B96Ge67Si68V96", "electron_barrier_eV": 0.69, "hole_barrier_eV": 0.34, "interface_energy_J_per_m2": 1.86, "k_mesh": [4, 2, 1], "largest_force_eV_per_angstrom": 0.06, "relaxation_settled": true, "thickest_mixed_layer_angstrom": 0.0, "contact_atoms": 192, "contact_atoms_over_3.6_angstrom_from_the_semiconductors": 122, "structure_from_the_learned_potential": {"lattice_angstrom": [[-7.841, 5.545, 0.0], [-3.921, -11.089, 0.0], [-1.969, -2.759, 41.851]], "species": ["V", "V", "V", "V", "V", "V", "V", "V", "V", "V", "V", "V", "B", "B", "B", "B", "B", "B", "B", "B", "B", "B", "B", "B", "B", "B", "B", "B", "B", "B", "B", "B", "B", "B", "B", "B", "V", "V", "V", "V", "V", "V", "V", "V", "V", "V", "V", "V", "Si", "Si", "Si", "Si", "Si", "Si", "Ge", "Ge", "Ge", "Ge", "Ge", "Si", "Si", "Ge", "Ge", "Ge", "Ge", "Si", "Si", "Si", "Si", "Ge", "Si", "Ge", "Si", "Si", "Ge", "Ge", "Ge", "Si", "Si", "Ge", "Si", "Si", "Si", "Si", "Si", "Ge", "Ge", "Ge", "Ge", "Ge", "Si", "Si", "Si", "Si", "Si", "Ge", "Ge", "Ge", "Ge", "Ge", "Si", "Si", "Si", "Si", "Si", "Ge", "Ge", "Ge", "Ge", "Ge", "Si", "Si", "Si", "Si", "Si", "Ge", "Ge", "Ge", "Ge", "Ge", "Si", "Si", "Si", "Si", "Si", "Ge", "Ge", "Ge", "Ge", "Ge", "Si", "Si", "Si", "Si", "Si", "Ge", "Ge", "Ge", "Ge", "Ge", "Si", "Si", "Si", "Si", "Si", "Ge", "Ge", "Ge", "Ge", "Ge", "Ge", "Si", "Si", "Ge", "Ge", "Si", "Si", "Ge", "Si", "Ge", "Si", "Ge", "Ge", "Si", "Si", "Ge", "Ge", "Ge", "Si", "Si", "Si", "Ge", "Ge", "Ge", "Ge", "Ge", "Ge", "Ge", "Si", "Si", "Si", "Si", "Si", "V", "V", "V", "V", "V", "V", "V", "V", "V", "V", "V", "V", "B", "B", "B", "B", "B", "B", "B", "B", "B", "B", "B", "B", "B", "B", "B", "B", "B", "B", "B", "B", "B", "B", "B", "B", "V", "V", "V", "V", "V", "V", "V", "V", "V", "V", "V", "V", "V", "V", "V", "V", "V", "V", "V", "V", "V", "V", "V", "V", "B", "B", "B", "B", "B", "B", "B", "B", "B", "B", "B", "B", "B", "B", "B", "B", "B", "B", "B", "B", "B", "B", "B", "B", "V", "V", "V", "V", "V", "V", "V", "V", "V", "V", "V", "V", "V", "V", "V", "V", "V", "V", "V", "V", "V", "V", "V", "V", "B", "B", "B", "B", "B", "B", "B", "B", "B", "B", "B", "B", "B", "B", "B", "B", "B", "B", "B", "B", "B", "B", "B", "B", "V", "V", "V", "V", "V", "V", "V", "V", "V", "V", "V", "V"], "cartesian_positions_angstrom": [[-7.334, -6.211, -16.103], [-4.39, -7.125, -16.095], [-6.37, -3.414, -16.09], [-5.391, -0.643, -16.087], [-10.274, -5.288, -16.087], [-4.392, 2.109, -16.087], [-3.423, -4.336, -16.085], [-2.435, -1.572, -16.081], [-5.362, -9.9, -16.083], [-9.305, -2.502, -16.074], [-7.336, 3.036, -16.067], [-8.337, 0.278, -16.064], [-5.383, -5.272, -15.444], [-4.409, -2.484, -15.419], [-8.316, -4.357, -15.414], [-6.337, -8.055, -15.415], [-3.414, 0.275, -15.406], [-9.283, -7.144, -15.403], [-2.453, -6.193, -15.39], [-3.41, -8.977, -15.39], [-7.361, -1.569, -15.384], [-0.466, -0.667, -15.383], [-6.364, 1.19, -15.377], [-1.471, -3.413, -15.371], [-8.793, -5.759, -14.486], [-4.908, -3.866, -14.487], [-3.918, -1.095, -14.481], [-2.902, 1.647, -14.463], [-5.86, -6.666, -14.462], [-6.88, -0.186, -14.449], [-3.898, -10.366, -14.451], [-2.931, -7.591, -14.448], [-1.976, -4.796, -14.437], [-5.851, 2.562, -14.439], [-7.839, -2.965, -14.437], [-0.968, -2.036, -14.418], [-6.842, -4.834, -13.796], [-3.949, -5.694, -13.761], [-7.806, -7.633, -13.746], [-5.856, -2.0, -13.725], [-1.947, -0.19, -13.724], [-6.789, 4.401, -13.714], [-9.776, -3.956, -13.707], [-3.002, -2.91, -13.708], [-4.855, -8.485, -13.705], [-4.876, 0.723, -13.7], [-7.839, 1.665, -13.688], [-8.898, -1.124, -13.665], [-7.635, -3.03, -12.325], [-3.864, -10.432, -12.314], [-5.033, -3.886, -12.297], [-2.074, -4.647, -12.293], [-2.78, 1.731, -12.271], [-5.825, 2.502, -12.202], [-8.524, -5.924, -12.137], [-6.948, -0.284, -12.127], [-3.84, -1.055, -12.034], [-0.884, -1.903, -11.917], [-3.75, -6.901, -11.655], [-9.811, -2.873, -11.533], [-4.003, -10.913, -9.932], [-5.775, -4.236, -9.904], [-2.14, 1.406, -9.841], [-1.938, -4.409, -9.834], [-5.805, 1.577, -9.822], [-7.907, -5.428, -9.813], [-7.645, 0.052, -9.794], [-4.005, -0.054, -9.78], [-3.922, -5.717, -9.6], [-9.843, -4.086, -9.515], [-1.939, -2.803, -7.992], [-7.871, 4.203, -7.991], [-5.839, -2.853, -7.907], [-5.961, -8.332, -7.852], [-7.84, -6.862, -7.864], [-7.732, -1.395, -7.861], [-3.921, -1.453, -7.86], [-5.874, 2.877, -7.852], [-9.76, -2.685, -7.668], [-3.963, -7.023, -7.674], [-3.935, -0.028, -5.903], [-7.828, -5.536, -5.869], [-0.022, -0.019, -5.937], [-3.918, -5.518, -5.84], [-7.81, 0.013, -5.899], [-5.877, -4.152, -5.883], [-5.868, 1.421, -5.91], [-1.938, -4.137, -5.943], [-1.989, 1.367, -5.889], [-9.797, -4.185, -5.829], [-5.881, -8.317, -3.921], [-5.881, -2.772, -3.921], [-9.802, -2.772, -3.921], [-1.96, -2.772, -3.921], [-5.881, 2.772, -3.921], [-3.921, -1.386, -3.921], [-7.841, -6.931, -3.921], [-7.841, 4.158, -3.921], [-3.921, -6.931, -3.921], [-7.841, -1.386, -3.921], [-3.921, -5.545, -1.96], [-3.921, 0.0, -1.96], [-7.841, 0.0, -1.96], [-11.762, -5.545, -1.96], [-7.841, -5.545, -1.96], [-1.96, 1.386, -1.96], [-5.881, -4.158, -1.96], [-9.802, -4.158, -1.96], [-1.96, -4.158, -1.96], [-5.881, 1.386, -1.96], [-1.96, -2.772, 0.0], [-5.881, -8.317, 0.0], [-5.881, 2.772, 0.0], [-9.802, -2.772, 0.0], [-5.881, -2.772, 0.0], [-3.921, -6.931, 0.0], [-3.921, -1.386, 0.0], [-7.841, -1.386, 0.0], [-7.841, 4.158, 0.0], [-7.841, -6.931, 0.0], [-11.762, -5.545, 1.96], [-3.921, -5.545, 1.96], [-7.841, -5.545, 1.96], [-7.841, 0.0, 1.96], [-3.921, 0.0, 1.96], [-1.96, -4.158, 1.96], [-1.96, 1.386, 1.96], [-5.881, 1.386, 1.96], [-9.802, -4.158, 1.96], [-5.881, -4.158, 1.96], [-9.802, -2.772, 3.921], [-1.96, -2.772, 3.921], [-5.881, -2.772, 3.921], [-5.881, 2.772, 3.921], [-5.881, -8.317, 3.921], [-7.841, 4.158, 3.921], [-3.921, -6.931, 3.921], [-7.841, -6.931, 3.921], [-7.841, -1.386, 3.921], [-3.921, -1.386, 3.921], [-7.845, 0.012, 5.843], [-0.013, -0.024, 5.903], [-3.902, 0.012, 5.895], [-7.868, -5.551, 5.927], [-3.911, -5.556, 5.902], [-9.836, -4.162, 5.904], [-1.965, -4.166, 5.872], [-5.874, -4.191, 5.829], [-5.868, 1.399, 5.929], [-1.952, 1.413, 5.899], [-7.88, -1.495, 7.683], [-5.851, -2.726, 7.694], [-5.881, -8.207, 7.822], [-7.848, 4.083, 7.851], [-3.85, -1.399, 7.854], [-1.948, -2.831, 7.864], [-9.887, -2.792, 7.894], [-3.924, -6.863, 7.931], [-5.852, 2.755, 7.953], [-7.876, -6.879, 7.962], [-7.806, -0.065, 9.518], [-5.934, -4.159, 9.534], [-5.815, -9.59, 9.723], [-0.079, -0.091, 9.788], [-3.753, 0.021, 9.802], [-1.912, -4.251, 9.806], [-5.82, 1.221, 9.84], [-9.984, -4.169, 9.878], [-7.945, -5.427, 9.958], [-4.01, -5.509, 9.968], [-5.964, -2.96, 11.559], [-7.493, -1.189, 11.571], [-8.704, -7.424, 11.881], [-7.767, 4.515, 12.073], [-5.859, -8.528, 12.074], [-10.026, -1.166, 12.115], [-3.045, -0.264, 12.152], [-8.912, 1.774, 12.169], [-10.66, -3.868, 12.301], [-4.768, -5.791, 12.313], [-5.912, 0.927, 12.338], [-7.785, -4.891, 12.359], [-3.773, -2.992, 12.365], [-4.901, -10.346, 13.729], [-4.956, -1.107, 13.73], [-3.917, 1.684, 13.733], [-8.77, -2.96, 13.738], [-9.787, -5.74, 13.753], [-6.898, 2.646, 13.753], [-6.805, -6.683, 13.756], [-1.951, -1.978, 13.757], [-5.872, -3.93, 13.762], [-7.846, -0.131, 13.763], [-3.93, -7.628, 13.771], [-2.93, -4.81, 13.797], [-9.784, -1.116, 14.468], [-3.927, -2.949, 14.474], [-6.856, -2.031, 14.476], [-8.814, -7.573, 14.477], [-5.891, 0.761, 14.479], [-10.752, -3.89, 14.483], [-7.821, -4.819, 14.491], [-2.968, -0.17, 14.493], [-4.879, -5.747, 14.502], [-5.872, -8.514, 14.504], [-7.848, 4.461, 14.509], [-8.828, 1.69, 14.514], [-5.394, 2.142, 15.42], [-2.452, 1.202, 15.423], [-10.266, -2.502, 15.422], [-3.446, -1.557, 15.423], [-6.377, -0.636, 15.426], [-8.314, -6.201, 15.428], [-11.264, -5.258, 15.43], [-7.336, -3.42, 15.432], [-8.334, 3.072, 15.442], [-9.306, 0.283, 15.44], [-5.378, -7.128, 15.446], [-4.402, -4.345, 15.446], [-4.42, 0.291, 16.11], [-5.39, -2.489, 16.114], [-9.294, -4.346, 16.115], [-8.322, -1.567, 16.114], [-7.351, 1.219, 16.116], [-3.415, -6.2, 16.117], [-2.452, -3.404, 16.118], [-7.346, -8.043, 16.118], [-4.399, -8.97, 16.121], [-6.367, 3.984, 16.121], [-1.476, -0.632, 16.122], [-6.36, -5.276, 16.122], [-5.384, -7.114, 17.772], [-10.284, -2.493, 17.766], [-7.345, -3.415, 17.767], [-2.449, 1.207, 17.77], [-11.265, -5.262, 17.771], [-8.325, -6.188, 17.768], [-3.43, -1.562, 17.766], [-8.329, 3.059, 17.773], [-5.387, 2.133, 17.767], [-4.405, -4.339, 17.77], [-9.308, 0.283, 17.769], [-6.368, -0.64, 17.766], [-4.405, -8.96, 18.439], [-9.306, -4.34, 18.438], [-6.366, -5.264, 18.439], [-1.468, -0.641, 18.44], [-6.368, 3.979, 18.439], [-7.347, -8.036, 18.439], [-2.448, -3.413, 18.438], [-7.349, 1.208, 18.438], [-4.409, 0.283, 18.437], [-3.425, -6.188, 18.438], [-8.327, -1.567, 18.438], [-5.388, -2.49, 18.438], [-3.914, -7.574, 19.446], [-8.816, -2.953, 19.445], [-5.876, -3.876, 19.445], [-4.897, -10.345, 19.445], [-9.797, -5.724, 19.446], [-6.856, -6.649, 19.446], [-1.959, -2.027, 19.445], [-6.858, 2.593, 19.445], [-3.918, 1.668, 19.444], [-2.936, -4.801, 19.446], [-7.838, -0.18, 19.444], [-4.898, -1.103, 19.444], [-10.777, -3.876, 20.117], [-7.837, -4.8, 20.116], [-4.896, -5.724, 20.116], [-7.838, 4.442, 20.116], [-8.818, -7.572, 20.115], [-5.876, -8.496, 20.116], [-8.818, 1.669, 20.116], [-5.878, 0.745, 20.114], [-2.938, -0.179, 20.115], [-9.797, -1.104, 20.116], [-6.858, -2.027, 20.115], [-3.917, -2.952, 20.115], [-3.916, -7.571, 21.77], [-8.819, -2.95, 21.77], [-5.877, -3.874, 21.769], [-4.896, -10.344, 21.768], [-9.799, -5.722, 21.769], [-6.857, -6.646, 21.768], [-1.955, -2.028, 21.769], [-6.858, 2.593, 21.768], [-3.916, 1.669, 21.766], [-2.936, -4.8, 21.77], [-7.839, -0.18, 21.769], [-4.896, -1.104, 21.767], [-10.78, -3.874, 22.441], [-7.842, -4.798, 22.438], [-4.896, -5.723, 22.44], [-7.838, 4.441, 22.438], [-8.819, -7.571, 22.434], [-5.876, -8.496, 22.436], [-8.819, 1.667, 22.44], [-5.878, 0.743, 22.435], [-2.935, -0.181, 22.436], [-9.8, -1.103, 22.443], [-6.86, -2.027, 22.439], [-3.916, -2.953, 22.439], [-10.29, -2.488, 23.451], [-7.35, -3.412, 23.445], [-4.406, -4.337, 23.446], [-11.269, -5.261, 23.447], [-8.33, -6.184, 23.443], [-5.387, -7.108, 23.446], [-8.326, 3.053, 23.445], [-5.387, 2.13, 23.438], [-2.445, 1.206, 23.44], [-9.308, 0.282, 23.45], [-6.367, -0.643, 23.444], [-3.424, -1.567, 23.444], [-9.313, -4.334, 24.121], [-6.369, -5.256, 24.11], [-3.427, -6.183, 24.125], [-6.368, 3.979, 24.112], [-7.348, -8.032, 24.105], [-4.408, -8.956, 24.119], [-7.348, 1.202, 24.113], [-4.404, 0.28, 24.109], [-1.464, -0.643, 24.116], [-8.332, -1.565, 24.122], [-5.385, -2.489, 24.113], [-2.445, -3.416, 24.122]]}, "structure_relaxed_in_r2scan": {"lattice_angstrom": [[-7.841, 5.545, 0.0], [-3.921, -11.089, 0.0], [-1.974, -2.765, 41.796]], "species": ["V", "V", "V", "V", "V", "V", "V", "V", "V", "V", "V", "V", "B", "B", "B", "B", "B", "B", "B", "B", "B", "B", "B", "B", "B", "B", "B", "B", "B", "B", "B", "B", "B", "B", "B", "B", "V", "V", "V", "V", "V", "V", "V", "V", "V", "V", "V", "V", "Si", "Si", "Si", "Si", "Si", "Si", "Ge", "Ge", "Ge", "Ge", "Ge", "Si", "Si", "Ge", "Ge", "Ge", "Ge", "Si", "Si", "Si", "Si", "Ge", "Si", "Ge", "Si", "Si", "Ge", "Ge", "Ge", "Si", "Si", "Ge", "Si", "Si", "Si", "Si", "Si", "Ge", "Ge", "Ge", "Ge", "Ge", "Si", "Si", "Si", "Si", "Si", "Ge", "Ge", "Ge", "Ge", "Ge", "Si", "Si", "Si", "Si", "Si", "Ge", "Ge", "Ge", "Ge", "Ge", "Si", "Si", "Si", "Si", "Si", "Ge", "Ge", "Ge", "Ge", "Ge", "Si", "Si", "Si", "Si", "Si", "Ge", "Ge", "Ge", "Ge", "Ge", "Si", "Si", "Si", "Si", "Si", "Ge", "Ge", "Ge", "Ge", "Ge", "Si", "Si", "Si", "Si", "Si", "Ge", "Ge", "Ge", "Ge", "Ge", "Ge", "Si", "Si", "Ge", "Ge", "Si", "Si", "Ge", "Si", "Ge", "Si", "Ge", "Ge", "Si", "Si", "Ge", "Ge", "Ge", "Si", "Si", "Si", "Ge", "Ge", "Ge", "Ge", "Ge", "Ge", "Ge", "Si", "Si", "Si", "Si", "Si", "V", "V", "V", "V", "V", "V", "V", "V", "V", "V", "V", "V", "B", "B", "B", "B", "B", "B", "B", "B", "B", "B", "B", "B", "B", "B", "B", "B", "B", "B", "B", "B", "B", "B", "B", "B", "V", "V", "V", "V", "V", "V", "V", "V", "V", "V", "V", "V", "V", "V", "V", "V", "V", "V", "V", "V", "V", "V", "V", "V", "B", "B", "B", "B", "B", "B", "B", "B", "B", "B", "B", "B", "B", "B", "B", "B", "B", "B", "B", "B", "B", "B", "B", "B", "V", "V", "V", "V", "V", "V", "V", "V", "V", "V", "V", "V", "V", "V", "V", "V", "V", "V", "V", "V", "V", "V", "V", "V", "B", "B", "B", "B", "B", "B", "B", "B", "B", "B", "B", "B", "B", "B", "B", "B", "B", "B", "B", "B", "B", "B", "B", "B", "V", "V", "V", "V", "V", "V", "V", "V", "V", "V", "V", "V"], "cartesian_positions_angstrom": [[-7.328, -6.212, -16.076], [-4.388, -7.126, -16.07], [-6.368, -3.418, -16.067], [-5.386, -0.646, -16.057], [-10.283, -5.289, -16.064], [-4.391, 2.108, -16.058], [-3.419, -4.343, -16.06], [-2.435, -1.574, -16.063], [-5.363, -9.902, -16.062], [-9.297, -2.506, -16.048], [-7.338, 3.03, -16.05], [-8.331, 0.278, -16.05], [-5.38, -5.275, -15.412], [-4.402, -2.488, -15.399], [-8.313, -4.362, -15.385], [-6.33, -8.057, -15.383], [-3.405, 0.273, -15.375], [-9.288, -7.144, -15.378], [-2.444, -6.198, -15.358], [-3.409, -8.976, -15.361], [-7.36, -1.571, -15.357], [-0.47, -0.666, -15.36], [-6.364, 1.193, -15.355], [-1.462, -3.415, -15.357], [-8.799, -5.764, -14.456], [-4.904, -3.864, -14.452], [-3.908, -1.097, -14.44], [-2.898, 1.644, -14.421], [-5.859, -6.668, -14.43], [-6.877, -0.179, -14.427], [-3.905, -10.367, -14.422], [-2.928, -7.591, -14.408], [-1.971, -4.795, -14.417], [-5.853, 2.563, -14.402], [-7.826, -2.977, -14.411], [-0.966, -2.041, -14.399], [-6.836, -4.848, -13.747], [-3.942, -5.682, -13.716], [-7.81, -7.642, -13.715], [-5.841, -1.991, -13.706], [-1.937, -0.194, -13.679], [-6.798, 4.405, -13.685], [-9.779, -3.965, -13.693], [-2.981, -2.922, -13.691], [-4.855, -8.492, -13.657], [-4.865, 0.736, -13.662], [-7.834, 1.674, -13.656], [-8.884, -1.125, -13.656], [-7.614, -3.001, -12.28], [-3.837, -10.442, -12.254], [-5.038, -3.9, -12.251], [-2.053, -4.67, -12.254], [-2.739, 1.815, -12.195], [-5.828, 2.544, -12.163], [-8.516, -5.925, -12.095], [-6.957, -0.329, -12.094], [-3.85, -1.061, -12.024], [-0.906, -1.951, -11.864], [-3.805, -6.951, -11.619], [-9.789, -2.869, -11.498], [-3.982, -10.88, -9.871], [-5.781, -4.23, -9.871], [-2.16, 1.39, -9.805], [-1.954, -4.437, -9.804], [-5.796, 1.608, -9.814], [-7.903, -5.45, -9.77], [-7.63, 0.071, -9.76], [-4.018, -0.078, -9.751], [-3.949, -5.741, -9.572], [-9.809, -4.077, -9.471], [-1.95, -2.807, -7.979], [-7.873, 4.194, -7.972], [-5.862, -2.864, -7.869], [-5.973, -8.348, -7.822], [-7.84, -6.872, -7.831], [-7.728, -1.381, -7.838], [-3.946, -1.473, -7.836], [-5.87, 2.875, -7.821], [-9.756, -2.656, -7.649], [-3.979, -7.044, -7.653], [-3.938, -0.032, -5.894], [-7.832, -5.53, -5.856], [-0.02, -0.015, -5.93], [-3.928, -5.523, -5.837], [-7.811, 0.021, -5.888], [-5.885, -4.165, -5.863], [-5.871, 1.413, -5.895], [-1.945, -4.144, -5.937], [-1.994, 1.352, -5.874], [-9.797, -4.181, -5.83], [-5.881, -8.317, -3.921], [-5.881, -2.772, -3.921], [-9.802, -2.772, -3.921], [-1.96, -2.772, -3.921], [-5.881, 2.772, -3.921], [-3.921, -1.386, -3.921], [-7.841, -6.931, -3.921], [-7.841, 4.158, -3.921], [-3.921, -6.931, -3.921], [-7.841, -1.386, -3.921], [-3.921, -5.545, -1.96], [-3.921, 0.0, -1.96], [-7.841, 0.0, -1.96], [-11.762, -5.545, -1.96], [-7.841, -5.545, -1.96], [-1.96, 1.386, -1.96], [-5.881, -4.158, -1.96], [-9.802, -4.158, -1.96], [-1.96, -4.158, -1.96], [-5.881, 1.386, -1.96], [-1.96, -2.772, 0.0], [-5.881, -8.317, 0.0], [-5.881, 2.772, 0.0], [-9.802, -2.772, 0.0], [-5.881, -2.772, 0.0], [-3.921, -6.931, 0.0], [-3.921, -1.386, 0.0], [-7.841, -1.386, 0.0], [-7.841, 4.158, 0.0], [-7.841, -6.931, 0.0], [-11.762, -5.545, 1.96], [-3.921, -5.545, 1.96], [-7.841, -5.545, 1.96], [-7.841, 0.0, 1.96], [-3.921, 0.0, 1.96], [-1.96, -4.158, 1.96], [-1.96, 1.386, 1.96], [-5.881, 1.386, 1.96], [-9.802, -4.158, 1.96], [-5.881, -4.158, 1.96], [-9.802, -2.772, 3.921], [-1.96, -2.772, 3.921], [-5.881, -2.772, 3.921], [-5.881, 2.772, 3.921], [-5.881, -8.317, 3.921], [-7.841, 4.158, 3.921], [-3.921, -6.931, 3.921], [-7.841, -6.931, 3.921], [-7.841, -1.386, 3.921], [-3.921, -1.386, 3.921], [-7.841, 0.008, 5.845], [-0.007, -0.019, 5.891], [-3.89, 0.022, 5.89], [-7.86, -5.55, 5.928], [-3.907, -5.539, 5.877], [-9.831, -4.173, 5.889], [-1.958, -4.174, 5.854], [-5.87, -4.186, 5.828], [-5.863, 1.396, 5.932], [-1.946, 1.416, 5.893], [-7.882, -1.52, 7.666], [-5.829, -2.696, 7.67], [-5.859, -8.191, 7.802], [-7.843, 4.078, 7.825], [-3.824, -1.388, 7.836], [-1.934, -2.83, 7.826], [-9.896, -2.798, 7.856], [-3.908, -6.844, 7.892], [-5.849, 2.748, 7.96], [-7.867, -6.88, 7.968], [-7.825, -0.123, 9.517], [-5.881, -4.143, 9.484], [-5.797, -9.551, 9.72], [-0.085, -0.103, 9.76], [-3.726, 0.049, 9.767], [-1.887, -4.244, 9.761], [-5.839, 1.171, 9.82], [-10.004, -4.167, 9.835], [-7.918, -5.356, 9.904], [-3.971, -5.517, 9.937], [-5.936, -2.962, 11.526], [-7.565, -1.271, 11.582], [-8.766, -7.485, 11.9], [-7.788, 4.496, 12.061], [-5.892, -8.513, 12.069], [-10.175, -1.227, 11.935], [-3.077, -0.308, 12.128], [-8.945, 1.727, 12.148], [-10.635, -3.844, 12.248], [-4.787, -5.762, 12.28], [-5.927, 0.901, 12.296], [-7.789, -4.915, 12.303], [-3.759, -2.987, 12.32], [-4.896, -10.347, 13.706], [-4.972, -1.116, 13.709], [-3.932, 1.681, 13.715], [-8.774, -2.96, 13.701], [-9.788, -5.75, 13.732], [-6.9, 2.631, 13.738], [-6.823, -6.692, 13.739], [-1.95, -1.979, 13.747], [-5.885, -3.942, 13.759], [-7.846, -0.131, 13.753], [-3.938, -7.637, 13.741], [-2.942, -4.823, 13.777], [-9.789, -1.116, 14.46], [-3.932, -2.961, 14.457], [-6.866, -2.034, 14.45], [-8.822, -7.584, 14.455], [-5.897, 0.756, 14.467], [-10.752, -3.896, 14.454], [-7.839, -4.823, 14.472], [-2.974, -0.173, 14.474], [-4.888, -5.757, 14.479], [-5.88, -8.522, 14.475], [-7.851, 4.456, 14.481], [-8.831, 1.684, 14.495], [-5.398, 2.135, 15.414], [-2.46, 1.197, 15.409], [-10.27, -2.506, 15.404], [-3.457, -1.564, 15.408], [-6.379, -0.644, 15.411], [-8.327, -6.207, 15.418], [-11.265, -5.264, 15.414], [-7.352, -3.424, 15.412], [-8.338, 3.064, 15.432], [-9.312, 0.276, 15.434], [-5.387, -7.133, 15.432], [-4.411, -4.352, 15.435], [-4.427, 0.285, 16.102], [-5.396, -2.495, 16.101], [-9.303, -4.352, 16.107], [-8.33, -1.572, 16.104], [-7.354, 1.209, 16.107], [-3.418, -6.204, 16.103], [-2.461, -3.414, 16.102], [-7.353, -8.05, 16.108], [-4.402, -8.974, 16.099], [-6.375, 3.978, 16.11], [-1.484, -0.64, 16.104], [-6.37, -5.281, 16.109], [-5.392, -7.121, 17.75], [-10.289, -2.498, 17.746], [-7.353, -3.423, 17.746], [-2.453, 1.199, 17.747], [-11.27, -5.268, 17.748], [-8.333, -6.194, 17.751], [-3.434, -1.572, 17.746], [-8.332, 3.053, 17.752], [-5.392, 2.126, 17.75], [-4.413, -4.345, 17.748], [-9.312, 0.276, 17.75], [-6.373, -0.647, 17.744], [-4.411, -8.966, 18.419], [-9.311, -4.346, 18.424], [-6.372, -5.27, 18.422], [-1.471, -0.648, 18.421], [-6.373, 3.974, 18.423], [-7.352, -8.042, 18.423], [-2.453, -3.42, 18.421], [-7.352, 1.201, 18.423], [-4.413, 0.277, 18.421], [-3.43, -6.194, 18.422], [-8.331, -1.573, 18.422], [-5.394, -2.496, 18.42], [-3.919, -7.579, 19.426], [-8.822, -2.958, 19.426], [-5.882, -3.882, 19.426], [-4.902, -10.351, 19.425], [-9.803, -5.73, 19.429], [-6.861, -6.655, 19.428], [-1.964, -2.034, 19.425], [-6.862, 2.586, 19.428], [-3.921, 1.662, 19.427], [-2.942, -4.806, 19.427], [-7.842, -0.186, 19.426], [-4.903, -1.111, 19.424], [-10.783, -3.882, 20.099], [-7.843, -4.806, 20.1], [-4.901, -5.731, 20.098], [-7.843, 4.435, 20.1], [-8.823, -7.579, 20.098], [-5.88, -8.504, 20.098], [-8.822, 1.662, 20.097], [-5.883, 0.738, 20.098], [-2.94, -0.186, 20.097], [-9.802, -1.109, 20.1], [-6.863, -2.034, 20.099], [-3.924, -2.959, 20.098], [-3.92, -7.58, 21.745], [-8.824, -2.957, 21.744], [-5.882, -3.882, 21.742], [-4.901, -10.351, 21.742], [-9.804, -5.73, 21.744], [-6.86, -6.654, 21.743], [-1.96, -2.034, 21.743], [-6.862, 2.586, 21.742], [-3.921, 1.662, 21.741], [-2.939, -4.807, 21.745], [-7.843, -0.187, 21.744], [-4.902, -1.111, 21.743], [-10.783, -3.883, 22.419], [-7.846, -4.804, 22.415], [-4.9, -5.73, 22.413], [-7.842, 4.435, 22.417], [-8.823, -7.578, 22.411], [-5.879, -8.503, 22.413], [-8.822, 1.662, 22.415], [-5.881, 0.738, 22.413], [-2.938, -0.187, 22.413], [-9.802, -1.11, 22.417], [-6.863, -2.034, 22.415], [-3.92, -2.959, 22.412], [-10.293, -2.494, 23.424], [-7.353, -3.418, 23.42], [-4.411, -4.343, 23.418], [-11.275, -5.267, 23.425], [-8.334, -6.191, 23.417], [-5.39, -7.115, 23.418], [-8.331, 3.046, 23.421], [-5.391, 2.124, 23.414], [-2.449, 1.199, 23.416], [-9.312, 0.276, 23.423], [-6.372, -0.648, 23.421], [-3.429, -1.574, 23.418], [-9.316, -4.343, 24.098], [-6.371, -5.262, 24.086], [-3.431, -6.19, 24.094], [-6.371, 3.974, 24.091], [-7.352, -8.04, 24.084], [-4.413, -8.964, 24.098], [-7.351, 1.197, 24.092], [-4.407, 0.274, 24.087], [-1.472, -0.65, 24.095], [-8.334, -1.572, 24.097], [-5.388, -2.496, 24.09], [-2.451, -3.422, 24.095]]}}, {"contact_face": "(010)", "contact_strains_percent": [5.6, 2.1], "area_angstrom2": 87.0, "formula": "B72Ge52Si53V72", "electron_barrier_eV": 0.77, "hole_barrier_eV": 0.26, "interface_energy_J_per_m2": 1.76, "rough_electron_barriers_at_the_semiconductors_upper_and_lower_faces_from_the_field_in_its_middle_eV": [0.68, 0.86], "depth_of_the_deepest_atom_whose_bonding_differs_from_the_bulks_angstrom": 3.7, "k_mesh": [4, 4, 1], "largest_force_eV_per_angstrom": 0.063, "relaxation_settled": true, "thickest_mixed_layer_angstrom": 0.0, "contact_atoms": 144, "contact_atoms_over_3.6_angstrom_from_the_semiconductors": 90, "structure_from_the_learned_potential": {"lattice_angstrom": [[7.841, 5.545, 0.0], [-7.841, 5.545, 0.0], [0.378, 2.551, 41.172]], "species": ["V", "V", "V", "V", "V", "V", "V", "V", "V", "B", "B", "B", "B", "B", "B", "B", "B", "B", "B", "B", "B", "B", "B", "B", "B", "B", "B", "V", "V", "V", "V", "V", "V", "V", "V", "V", "Si", "Si", "Si", "Si", "Si", "Ge", "Ge", "Ge", "Ge", "Ge", "Si", "Ge", "Ge", "Si", "Si", "Ge", "Ge", "Si", "Si", "Ge", "Si", "Si", "Ge", "Ge", "Si", "Si", "Si", "Si", "Ge", "Ge", "Ge", "Ge", "Si", "Si", "Si", "Si", "Ge", "Ge", "Ge", "Ge", "Si", "Si", "Si", "Si", "Ge", "Ge", "Ge", "Ge", "Si", "Si", "Si", "Si", "Ge", "Ge", "Ge", "Ge", "Si", "Si", "Si", "Si", "Ge", "Ge", "Ge", "Ge", "Si", "Si", "Si", "Si", "Ge", "Ge", "Ge", "Ge", "Si", "Si", "Si", "Si", "Ge", "Ge", "Ge", "Ge", "Ge", "Ge", "Si", "Si", "Ge", "Si", "Ge", "Si", "Si", "Si", "Ge", "Si", "Ge", "Ge", "Ge", "Si", "Ge", "Ge", "Ge", "Ge", "Si", "Si", "Si", "Si", "Si", "V", "V", "V", "V", "V", "V", "V", "V", "V", "B", "B", "B", "B", "B", "B", "B", "B", "B", "B", "B", "B", "B", "B", "B", "B", "B", "B", "V", "V", "V", "V", "V", "V", "V", "V", "V", "V", "V", "V", "V", "V", "V", "V", "V", "V", "B", "B", "B", "B", "B", "B", "B", "B", "B", "B", "B", "B", "B", "B", "B", "B", "B", "B", "V", "V", "V", "V", "V", "V", "V", "V", "V", "V", "V", "V", "V", "V", "V", "V", "V", "V", "B", "B", "B", "B", "B", "B", "B", "B", "B", "B", "B", "B", "B", "B", "B", "B", "B", "B", "V", "V", "V", "V", "V", "V", "V", "V", "V"], "cartesian_positions_angstrom": [[-0.261, 7.634, -15.749], [-2.878, 5.78, -15.746], [-5.481, 3.934, -15.745], [1.48, 5.165, -15.738], [0.61, 0.856, -15.73], [4.108, 7.012, -15.73], [-1.132, 3.314, -15.727], [3.221, 2.711, -15.727], [5.838, 4.553, -15.723], [1.921, 7.324, -15.112], [-5.056, 6.088, -15.097], [-0.708, 5.471, -15.099], [-2.448, 7.949, -15.097], [0.188, 9.787, -15.09], [-3.298, 3.624, -15.081], [1.039, 3.016, -15.071], [3.661, 4.854, -15.074], [-1.561, 1.163, -15.063], [-1.582, 6.709, -14.18], [-4.171, 4.862, -14.168], [1.909, 1.779, -14.157], [2.784, 6.099, -14.161], [1.059, 8.546, -14.154], [0.165, 4.254, -14.152], [7.165, 5.477, -14.151], [-2.432, 2.393, -14.114], [4.526, 3.626, -14.092], [0.59, 6.4, -13.486], [-3.766, 7.003, -13.473], [-1.109, 8.852, -13.466], [3.235, 8.244, -13.457], [-6.32, 5.147, -13.441], [-1.995, 4.557, -13.424], [4.965, 5.778, -13.425], [2.332, 3.965, -13.412], [-0.266, 2.095, -13.395], [-1.627, 6.833, -12.087], [1.939, 1.817, -12.057], [2.787, 6.193, -12.045], [1.06, 8.431, -12.008], [-2.494, 2.287, -11.943], [7.231, 5.305, -11.937], [-4.146, 4.746, -11.922], [0.157, 4.274, -11.87], [4.52, 3.572, -11.82], [1.717, 7.06, -9.986], [0.002, 5.38, -9.698], [-1.972, 6.7, -9.702], [1.864, 1.392, -9.687], [-4.048, 5.505, -9.658], [-0.242, 0.2, -9.623], [5.411, 6.787, -9.563], [4.037, 4.415, -8.088], [1.957, 8.272, -7.885], [-2.008, 8.342, -7.915], [-0.017, 9.658, -7.878], [2.101, 2.904, -7.856], [-1.995, 2.762, -7.779], [-3.95, 4.113, -7.749], [0.035, 4.074, -7.746], [-3.938, 5.569, -5.856], [0.013, -0.005, -5.91], [-0.016, 5.558, -5.868], [3.935, 5.498, -5.924], [1.97, 6.905, -5.896], [-1.977, 6.959, -5.913], [5.875, 6.908, -5.845], [-5.865, 6.972, -5.914], [-1.96, 8.317, -3.921], [1.96, 2.772, -3.921], [1.96, 8.317, -3.921], [-1.96, 2.772, -3.921], [-3.921, 4.158, -3.921], [0.0, 9.703, -3.921], [0.0, 4.158, -3.921], [3.921, 4.158, -3.921], [0.0, 0.0, -1.96], [3.921, 5.545, -1.96], [-3.921, 5.545, -1.96], [0.0, 5.545, -1.96], [-1.96, 6.931, -1.96], [-5.881, 6.931, -1.96], [1.96, 6.931, -1.96], [5.881, 6.931, -1.96], [1.96, 2.772, 0.0], [-1.96, 2.772, 0.0], [-1.96, 8.317, 0.0], [1.96, 8.317, 0.0], [0.0, 9.703, 0.0], [3.921, 4.158, 0.0], [-3.921, 4.158, 0.0], [0.0, 4.158, 0.0], [3.921, 5.545, 1.96], [0.0, 5.545, 1.96], [-7.841, 5.545, 1.96], [-3.921, 5.545, 1.96], [-5.881, 6.931, 1.96], [5.881, 6.931, 1.96], [-1.96, 6.931, 1.96], [1.96, 6.931, 1.96], [-1.96, 2.772, 3.921], [1.96, 8.317, 3.921], [1.96, 2.772, 3.921], [-1.96, 8.317, 3.921], [3.921, 4.158, 3.921], [0.0, 4.158, 3.921], [0.0, 9.703, 3.921], [-3.921, 4.158, 3.921], [0.019, 5.561, 5.857], [-3.943, 5.565, 5.869], [3.917, 5.553, 5.872], [-0.004, -0.042, 5.942], [5.878, 6.917, 5.871], [1.96, 6.972, 5.94], [-5.903, 6.918, 5.866], [-1.939, 6.917, 5.88], [4.002, 4.057, 7.744], [-0.012, 4.111, 7.75], [-2.046, 2.855, 7.75], [1.964, 2.8, 7.783], [-3.997, 4.205, 7.841], [-1.885, 8.26, 7.874], [-0.009, 9.735, 8.011], [1.956, 8.295, 7.998], [4.101, 5.335, 9.713], [0.047, 5.384, 9.74], [-2.146, 1.611, 9.74], [-4.003, 5.664, 9.749], [2.103, 6.617, 9.79], [1.891, 1.535, 9.783], [-1.884, 6.81, 9.79], [-0.166, 0.295, 9.847], [4.406, 4.132, 11.904], [0.948, 8.946, 11.948], [0.13, 4.525, 11.996], [-4.19, 5.12, 12.054], [-2.442, 2.624, 12.069], [1.854, 2.222, 12.127], [7.176, 5.737, 12.164], [2.669, 6.598, 12.178], [-1.653, 7.159, 12.17], [2.294, 4.36, 13.514], [-3.812, 7.44, 13.52], [-0.315, 2.441, 13.516], [-2.039, 4.92, 13.524], [4.912, 6.171, 13.548], [-1.239, 9.25, 13.549], [3.2, 8.634, 13.552], [0.514, 6.779, 13.567], [-6.375, 5.575, 13.566], [0.985, 8.948, 14.21], [-2.482, 2.776, 14.245], [1.865, 2.179, 14.256], [4.459, 4.032, 14.262], [0.116, 4.636, 14.262], [-4.215, 5.264, 14.268], [7.1, 5.857, 14.272], [2.72, 6.495, 14.276], [-1.645, 7.096, 14.274], [0.988, 3.406, 15.178], [-3.353, 4.017, 15.182], [-5.095, 6.494, 15.188], [0.123, 10.17, 15.191], [3.596, 5.258, 15.193], [-1.617, 1.549, 15.192], [1.852, 7.727, 15.193], [-2.512, 8.337, 15.194], [-0.764, 5.86, 15.192], [-5.539, 4.328, 15.834], [-0.322, 8.026, 15.84], [-1.184, 3.704, 15.839], [-2.931, 6.175, 15.843], [3.162, 3.103, 15.843], [4.044, 7.41, 15.844], [0.564, 1.245, 15.844], [1.418, 5.563, 15.846], [5.778, 4.942, 15.848], [3.601, 5.254, 17.514], [0.989, 3.404, 17.51], [-1.623, 1.554, 17.512], [1.859, 7.717, 17.509], [-0.755, 5.867, 17.511], [-3.363, 4.019, 17.508], [0.12, 10.18, 17.509], [-2.499, 8.333, 17.512], [-5.108, 6.486, 17.509], [1.424, 5.561, 18.152], [-1.188, 3.711, 18.15], [4.039, 7.409, 18.152], [-0.319, 8.024, 18.15], [-2.931, 6.176, 18.152], [-5.543, 4.328, 18.148], [5.781, 4.944, 18.153], [3.167, 3.097, 18.152], [0.556, 1.247, 18.151], [2.295, 4.329, 19.162], [-0.317, 2.48, 19.161], [4.91, 6.177, 19.163], [0.553, 6.793, 19.161], [-2.06, 4.944, 19.161], [3.168, 8.642, 19.16], [-1.189, 9.257, 19.161], [-3.803, 7.409, 19.162], [-6.415, 5.56, 19.16], [0.117, 4.636, 19.806], [-2.495, 2.788, 19.806], [2.731, 6.485, 19.806], [-1.625, 7.101, 19.805], [-4.238, 5.252, 19.805], [0.99, 8.949, 19.804], [4.473, 4.021, 19.806], [1.86, 2.172, 19.805], [7.088, 5.869, 19.806], [2.295, 4.329, 21.474], [-0.318, 2.48, 21.474], [4.909, 6.178, 21.474], [0.553, 6.792, 21.473], [-2.06, 4.944, 21.474], [3.168, 8.64, 21.473], [-1.19, 9.257, 21.472], [-3.803, 7.409, 21.473], [-6.416, 5.561, 21.472], [0.118, 4.636, 22.118], [-2.494, 2.788, 22.118], [2.732, 6.485, 22.118], [-1.625, 7.1, 22.114], [-4.236, 5.252, 22.114], [0.989, 8.948, 22.112], [4.473, 4.021, 22.114], [1.86, 2.173, 22.115], [7.088, 5.87, 22.116], [0.989, 3.405, 23.127], [-1.624, 1.558, 23.13], [3.601, 5.254, 23.128], [-0.754, 5.868, 23.128], [-3.366, 4.02, 23.127], [1.86, 7.717, 23.124], [-2.497, 8.334, 23.122], [-5.108, 6.485, 23.123], [0.117, 10.182, 23.121], [-1.188, 3.713, 23.775], [4.039, 7.41, 23.773], [1.422, 5.561, 23.771], [-2.93, 6.175, 23.768], [-5.544, 4.328, 23.762], [-0.319, 8.024, 23.762], [3.166, 3.098, 23.766], [0.554, 1.25, 23.767], [5.777, 4.946, 23.767]]}, "structure_relaxed_in_r2scan": {"lattice_angstrom": [[7.841, 5.545, 0.0], [-7.841, 5.545, 0.0], [0.386, 2.559, 41.183]], "species": ["V", "V", "V", "V", "V", "V", "V", "V", "V", "B", "B", "B", "B", "B", "B", "B", "B", "B", "B", "B", "B", "B", "B", "B", "B", "B", "B", "V", "V", "V", "V", "V", "V", "V", "V", "V", "Si", "Si", "Si", "Si", "Si", "Ge", "Ge", "Ge", "Ge", "Ge", "Si", "Ge", "Ge", "Si", "Si", "Ge", "Ge", "Si", "Si", "Ge", "Si", "Si", "Ge", "Ge", "Si", "Si", "Si", "Si", "Ge", "Ge", "Ge", "Ge", "Si", "Si", "Si", "Si", "Ge", "Ge", "Ge", "Ge", "Si", "Si", "Si", "Si", "Ge", "Ge", "Ge", "Ge", "Si", "Si", "Si", "Si", "Ge", "Ge", "Ge", "Ge", "Si", "Si", "Si", "Si", "Ge", "Ge", "Ge", "Ge", "Si", "Si", "Si", "Si", "Ge", "Ge", "Ge", "Ge", "Si", "Si", "Si", "Si", "Ge", "Ge", "Ge", "Ge", "Ge", "Ge", "Si", "Si", "Ge", "Si", "Ge", "Si", "Si", "Si", "Ge", "Si", "Ge", "Ge", "Ge", "Si", "Ge", "Ge", "Ge", "Ge", "Si", "Si", "Si", "Si", "Si", "V", "V", "V", "V", "V", "V", "V", "V", "V", "B", "B", "B", "B", "B", "B", "B", "B", "B", "B", "B", "B", "B", "B", "B", "B", "B", "B", "V", "V", "V", "V", "V", "V", "V", "V", "V", "V", "V", "V", "V", "V", "V", "V", "V", "V", "B", "B", "B", "B", "B", "B", "B", "B", "B", "B", "B", "B", "B", "B", "B", "B", "B", "B", "V", "V", "V", "V", "V", "V", "V", "V", "V", "V", "V", "V", "V", "V", "V", "V", "V", "V", "B", "B", "B", "B", "B", "B", "B", "B", "B", "B", "B", "B", "B", "B", "B", "B", "B", "B", "V", "V", "V", "V", "V", "V", "V", "V", "V"], "cartesian_positions_angstrom": [[-0.27, 7.62, -15.78], [-2.881, 5.774, -15.768], [-5.49, 3.928, -15.765], [1.477, 5.157, -15.761], [0.604, 0.849, -15.749], [4.102, 7.002, -15.758], [-1.144, 3.3, -15.741], [3.204, 2.702, -15.752], [5.829, 4.543, -15.754], [1.912, 7.315, -15.119], [-5.064, 6.084, -15.11], [-0.707, 5.463, -15.106], [-2.458, 7.936, -15.113], [0.178, 9.776, -15.106], [-3.308, 3.612, -15.089], [1.024, 3.004, -15.08], [3.653, 4.847, -15.093], [-1.571, 1.153, -15.073], [-1.582, 6.697, -14.198], [-4.177, 4.855, -14.185], [1.894, 1.771, -14.161], [2.784, 6.094, -14.173], [1.042, 8.538, -14.178], [0.163, 4.242, -14.161], [7.157, 5.461, -14.173], [-2.449, 2.376, -14.127], [4.513, 3.612, -14.128], [0.593, 6.394, -13.475], [-3.775, 6.992, -13.484], [-1.128, 8.837, -13.48], [3.216, 8.244, -13.448], [-6.32, 5.14, -13.446], [-1.995, 4.546, -13.418], [4.962, 5.749, -13.436], [2.327, 3.963, -13.432], [-0.298, 2.089, -13.367], [-1.639, 6.827, -12.084], [1.951, 1.85, -12.036], [2.827, 6.179, -12.028], [1.026, 8.441, -12.021], [-2.547, 2.199, -11.931], [7.217, 5.286, -11.925], [-4.168, 4.775, -11.918], [0.166, 4.256, -11.862], [4.507, 3.53, -11.716], [1.701, 7.117, -10.014], [0.018, 5.375, -9.685], [-1.964, 6.71, -9.701], [1.875, 1.402, -9.683], [-4.037, 5.509, -9.64], [-0.229, 0.199, -9.612], [5.438, 6.792, -9.536], [4.069, 4.407, -8.06], [1.96, 8.264, -7.861], [-1.973, 8.33, -7.901], [-0.001, 9.658, -7.865], [2.096, 2.914, -7.861], [-2.008, 2.765, -7.748], [-3.956, 4.113, -7.739], [0.032, 4.069, -7.742], [-3.936, 5.57, -5.851], [0.025, 0.006, -5.905], [-0.017, 5.554, -5.862], [3.945, 5.516, -5.908], [1.968, 6.899, -5.883], [-1.976, 6.951, -5.905], [5.884, 6.906, -5.829], [-5.847, 6.982, -5.911], [-1.96, 8.317, -3.921], [1.96, 2.772, -3.921], [1.96, 8.317, -3.921], [-1.96, 2.772, -3.921], [-3.921, 4.158, -3.921], [0.0, 9.703, -3.921], [0.0, 4.158, -3.921], [3.921, 4.158, -3.921], [0.0, 0.0, -1.96], [3.921, 5.545, -1.96], [-3.921, 5.545, -1.96], [0.0, 5.545, -1.96], [-1.96, 6.931, -1.96], [-5.881, 6.931, -1.96], [1.96, 6.931, -1.96], [5.881, 6.931, -1.96], [1.96, 2.772, 0.0], [-1.96, 2.772, 0.0], [-1.96, 8.317, 0.0], [1.96, 8.317, 0.0], [0.0, 9.703, 0.0], [3.921, 4.158, 0.0], [-3.921, 4.158, 0.0], [0.0, 4.158, 0.0], [3.921, 5.545, 1.96], [0.0, 5.545, 1.96], [-7.841, 5.545, 1.96], [-3.921, 5.545, 1.96], [-5.881, 6.931, 1.96], [5.881, 6.931, 1.96], [-1.96, 6.931, 1.96], [1.96, 6.931, 1.96], [-1.96, 2.772, 3.921], [1.96, 8.317, 3.921], [1.96, 2.772, 3.921], [-1.96, 8.317, 3.921], [3.921, 4.158, 3.921], [0.0, 4.158, 3.921], [0.0, 9.703, 3.921], [-3.921, 4.158, 3.921], [0.016, 5.553, 5.854], [-3.942, 5.566, 5.863], [3.919, 5.553, 5.866], [0.003, -0.035, 5.933], [5.88, 6.914, 5.866], [1.955, 6.964, 5.932], [-5.898, 6.918, 5.86], [-1.937, 6.908, 5.87], [4.003, 4.052, 7.727], [-0.01, 4.103, 7.742], [-2.041, 2.85, 7.741], [1.967, 2.8, 7.771], [-3.988, 4.203, 7.827], [-1.886, 8.259, 7.844], [-0.015, 9.735, 7.996], [1.968, 8.293, 7.983], [4.112, 5.319, 9.694], [0.056, 5.387, 9.714], [-2.155, 1.632, 9.744], [-3.991, 5.669, 9.722], [2.108, 6.631, 9.782], [1.895, 1.54, 9.769], [-1.875, 6.825, 9.774], [-0.159, 0.281, 9.833], [4.416, 4.146, 11.913], [0.938, 8.946, 11.844], [0.136, 4.534, 11.978], [-4.219, 5.12, 12.034], [-2.452, 2.632, 12.054], [1.837, 2.22, 12.104], [7.194, 5.74, 12.154], [2.655, 6.626, 12.168], [-1.62, 7.189, 12.142], [2.293, 4.357, 13.515], [-3.824, 7.442, 13.504], [-0.324, 2.451, 13.508], [-2.034, 4.925, 13.52], [4.915, 6.175, 13.543], [-1.235, 9.273, 13.554], [3.199, 8.628, 13.556], [0.52, 6.784, 13.568], [-6.386, 5.57, 13.57], [0.984, 8.948, 14.244], [-2.49, 2.776, 14.25], [1.856, 2.176, 14.252], [4.458, 4.03, 14.266], [0.118, 4.639, 14.266], [-4.214, 5.261, 14.278], [7.096, 5.866, 14.281], [2.728, 6.493, 14.284], [-1.646, 7.101, 14.266], [0.987, 3.405, 15.184], [-3.354, 4.016, 15.195], [-5.102, 6.492, 15.192], [0.123, 10.173, 15.199], [3.597, 5.258, 15.2], [-1.621, 1.553, 15.2], [1.851, 7.726, 15.201], [-2.513, 8.338, 15.198], [-0.76, 5.866, 15.197], [-5.538, 4.329, 15.855], [-0.33, 8.025, 15.856], [-1.19, 3.706, 15.849], [-2.928, 6.18, 15.849], [3.158, 3.099, 15.85], [4.043, 7.41, 15.864], [0.562, 1.247, 15.861], [1.422, 5.568, 15.86], [5.777, 4.946, 15.864], [3.601, 5.254, 17.516], [0.988, 3.405, 17.511], [-1.626, 1.557, 17.517], [1.858, 7.717, 17.516], [-0.755, 5.87, 17.511], [-3.365, 4.021, 17.512], [0.118, 10.183, 17.515], [-2.499, 8.333, 17.512], [-5.112, 6.486, 17.511], [1.423, 5.562, 18.164], [-1.189, 3.713, 18.159], [4.038, 7.41, 18.164], [-0.321, 8.025, 18.162], [-2.932, 6.177, 18.161], [-5.544, 4.33, 18.161], [5.78, 4.945, 18.164], [3.165, 3.098, 18.16], [0.554, 1.248, 18.163], [2.294, 4.329, 19.164], [-0.318, 2.481, 19.164], [4.909, 6.177, 19.167], [0.552, 6.793, 19.166], [-2.06, 4.945, 19.165], [3.167, 8.642, 19.164], [-1.19, 9.258, 19.164], [-3.805, 7.409, 19.164], [-6.416, 5.561, 19.164], [0.116, 4.637, 19.813], [-2.496, 2.79, 19.812], [2.73, 6.484, 19.814], [-1.625, 7.103, 19.812], [-4.239, 5.252, 19.812], [0.988, 8.949, 19.81], [4.472, 4.02, 19.812], [1.86, 2.172, 19.81], [7.088, 5.871, 19.813], [2.293, 4.331, 21.47], [-0.319, 2.481, 21.468], [4.909, 6.178, 21.47], [0.552, 6.79, 21.469], [-2.06, 4.944, 21.47], [3.169, 8.642, 21.466], [-1.19, 9.256, 21.466], [-3.805, 7.409, 21.466], [-6.417, 5.562, 21.466], [0.116, 4.636, 22.119], [-2.496, 2.788, 22.117], [2.731, 6.486, 22.118], [-1.626, 7.1, 22.116], [-4.238, 5.253, 22.115], [0.988, 8.948, 22.113], [4.472, 4.021, 22.115], [1.86, 2.173, 22.114], [7.087, 5.87, 22.114], [0.988, 3.404, 23.119], [-1.625, 1.558, 23.12], [3.6, 5.253, 23.12], [-0.755, 5.868, 23.125], [-3.366, 4.02, 23.118], [1.86, 7.717, 23.117], [-2.498, 8.333, 23.114], [-5.109, 6.486, 23.116], [0.117, 10.182, 23.111], [-1.191, 3.714, 23.775], [4.038, 7.411, 23.771], [1.422, 5.561, 23.772], [-2.93, 6.175, 23.77], [-5.547, 4.329, 23.76], [-0.319, 8.025, 23.764], [3.164, 3.097, 23.767], [0.554, 1.25, 23.765], [5.778, 4.945, 23.763]]}}], "run_times": ["structure search with the learned potential PET-MAD, 9 runs (192 to 327 atoms): 648 to 1,903 s each on 16 vCPUs (AMD EPYC, Intel Xeon).", "r²SCAN relaxation in our DFT code (327 atoms): 733 s on 60 vCPUs (Intel Xeon).", "r²SCAN single point in our DFT code (327 atoms): 715 s on 60 vCPUs (AMD EPYC).", "r²SCAN relaxation in our DFT code (249 atoms): 533 s on 16 vCPUs (Intel Xeon).", "r²SCAN single point in our DFT code (249 atoms): 279 s on 60 vCPUs (AMD EPYC)."]}